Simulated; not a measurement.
{"formula": "Zr6As2S", "space_group": "C2/m", "property": "optical response and colour of a metal", "method": {"name": "r²SCAN", "program": "dft", "known_error": "In our tests on 21 metals, its reflectance near 633 nm missed the measured one by 4 percentage points in the median, but by 19 to 28 in copper, TiN and AuAl₂, and in an earlier test by 38 in VN."}, "notes": ["The spectrum is that of independent particles, without local fields or spin–orbit coupling. The free electrons' damping isn't calculated, but taken as 0.1 eV. The transitions between bands are smeared by 0.1 eV, and their lifetimes, which would smooth peaks and dips, are left out.", "A reflectance is a flat surface's at normal incidence, and the colour is that of its mirror reflection in daylight. They and ε are means over polarisations. The film is free-standing and has that mean ε, and the sunlight is AM1.5G. The sphere is far smaller than the wavelength, and a value for a range is a mean over photon energy.", "The lowest plasmon is taken as the first energy at which ε₁ rises through zero with an ε₂ under 2, or under 5 if that zero is sharp. The strongest peak of energy loss can lie far higher. Over 8 eV ε₁ often grazes zero, so the plasmon can be many eV wide, and another zero could have counted. Its energy hasn't been tested against measurement."], "structure": {"cell": {"a": 11.27, "b": 3.695, "c": 8.679, "beta": 90.68}, "sites": [["Zr", "4i", 0.058, 0, 0.7218], ["Zr", "4i", 0.3537, 0, 0.9438], ["Zr", "4i", 0.3584, 0, 0.558], ["As", "4i", 0.2544, 0, 0.2551], ["S", "2a", 0, 0, 0]], "relaxed_in": "r²SCAN", "starting_structure": "a calculated one from the Alexandria database"}, "values": {"unscreened_plasma_energy_of_free_electrons_eV": 2.61, "least_unscreened_plasma_energy_over_polarisations_eV": 2.14, "polarisation_of_plasmon_and_onset": "in the direction in which the crystal conducts best", "lowest_plasmon_eV": 18.35, "interband_onset_eV": null, "reflectance_percent": {"450 nm": 49, "550 nm": 52, "633 nm": 52, "650 nm": 52}, "permittivity_at_633_nm": {"ε1": 2.9, "ε2": 20}, "interband_ε2": {"0.5 eV": 58, "0.75 eV": 42, "1 eV": 36, "1.25 eV": 28, "1.5 eV": 25, "2 eV": 20, "3 eV": 12, "5 eV": 9.6}, "colour_CIELAB": {"L*": 77, "a*": -1, "b*": 3, "C*": 3}, "sunlight_absorbed_by_an_opaque_piece_percent": 45, "daylight_through_a_10_nm_film_percent": 23, "width_of_hyperbolic_range_eV": 0.0, "absorption_of_a_small_sphere_in_water_um2_per_um3": {"400 to 700 nm": 15, "700 to 1350 nm": 5.2}, "mean_interband_ε2_from_800_to_2500_nm": 36}, "ground_state": {"method": "r²SCAN", "program": "dft", "energy_above_hull_meV_per_atom": 41, "magnetic_order": "none"}, "notes_on_the_results": {"notes": ["The free electrons' plasma energy is 2.61 eV (2.8 at 6° from c, 2.8 along b and 2.1 nearly perpendicular to the bc plane). The plasmon is given for light polarised in the direction in which the crystal conducts best. That polarisation's ε₁ first rises through zero at 0.75 eV, but with an ε₂ of 40 that is too damped to count as a plasmon. The lowest zero that is sharp, or has little loss, is the plasmon at 18.35 eV.", "For light polarised in the direction in which the crystal conducts best, the ε₂ of the transitions between bands is already over 1 at 0.3 eV, the lowest energy that is looked at, so no onset is given. A clear window, in which it stays under 1 just above the plasmon, is looked for only where the plasmon lies under 5 eV.", "At 633 nm, by axis, ε is −0.32 + 22i at 19° from a, 3.5 + 20i along b and 5.4 + 19i at 18° from c. Depending on the polarisation, the reflectance runs from 49 to 56%, a contrast of 7 points.", "The absorption of a small sphere of it in water has no strong, clear peak between 0.5 and 5 eV, but rises to 48 μm² per μm³ by 5 eV. The sphere's plasmon needs ε₁ near −3.5 and a small ε₂.", "From 1.76 eV to 3.29 eV, ε₁ is negative for one polarisation and positive for another, and that is the widest of several such stretches. But to count as hyperbolic it has to be larger in size than ε₂ in both, and no such range is 0.05 eV wide. Within that stretch it comes nearest at 2.88 eV, where ε is −2.1 + 13i along b and 1.9 + 14i at 22° from c."]}, "run_times": {"this_property": ["r²SCAN single point with independent-particle optics (9 atoms, 324 k-points, 138 bands, k·p interpolation between the k-points): 2.2 min on 4 vCPUs (AMD EPYC)."]}}